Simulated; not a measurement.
{"formula": "MoS2", "space_group": "P6_3/mmc", "property": "point defect", "of": {"defect": "interstitial Zn"}, "method": {"name": "HSE06 supercell at one k-point, with the atoms relaxed from where r²SCAN+rVV10 left them after a search in PBEsol, and corrected for its size, with r²SCAN+rVV10's changes of energy in a larger supercell of 114 atoms", "program": "VASP 6.6.1, with our DFT code for the band gap and the permittivities, and pydefect 0.10.1 for the correction", "known_error": "This sort of defect wasn't checked systematically, but donors' levels deeper than 0.1 eV were 0.3 eV from measured ones on average, and anion vacancies' 0.5 eV; those tests had no larger supercell and no relaxation in the hybrid. This method failed a later check on impurities of many sorts, though it would have passed without the cases in Ge. It missed 11 of 52 measured levels, and we allowed at most a fifth. With each missed one put at a band edge, it was off by 17% of the gap on average, and a guess of mid-gap by 24%. That leaves out 54 more, which it hadn't settled or hadn't been run for. Of the 33 in hosts other than Ge it missed 2, and was off by 9%, against that guess's 24%."}, "notes": ["Charges from +2 to 0 were calculated, in a supercell of 54 atoms whose images lie 9.5 Å apart. There, at one mean-value k-point, away from Γ, VASP relaxed nine defect structures with PBEsol, and then, with r²SCAN+rVV10, the best at each charge that the defect held. A relaxation stops, often at its first step in the second functional, once it is predicted to gain under 4 meV more in the first or 8 meV in the second, and that gain is counted. One that runs out of steps may have up to 50 meV left. The size correction (after Kumagai and Oba) uses a static permittivity of 5.8 to 14.8 by axis.", "Each charge's spin was chosen at a k-point that splits degenerate levels, and in PBEsol unless another came close there, so a higher one may be the true one. Only its likeliest places were calculated, so a lower one may have been missed. Only the nearest neighbours are listed, so longer bonds may be left out."], "caution": "Some of these results are doubtful; see the notes after them.", "structure": {"cell": {"a": 3.173, "c": 12.435}, "sites": [["Mo", "2c", "1/3", "2/3", 0.25], ["S", "4f", "1/3", "2/3", 0.6249]], "relaxed_in": "r²SCAN+rVV10", "starting_structure": "a measured one from the Crystallography Open Database"}, "values": {"host_band_gap_eV": 1.45, "stable_charges": [2, 1, 0], "further_charges_may_be_stable": true, "transition_levels": [{"charges": "+2/+1", "above_valence_band_eV": 0.61, "below_conduction_band_eV": 0.85}, {"charges": "+1/0", "above_valence_band_eV": 0.94, "below_conduction_band_eV": 0.52}], "capture_of_a_carrier": {"charge_before": 2, "captures": "electron", "zero_phonon_line_eV": 0.85, "relaxation_energy_eV": 0.03, "mean_phonon_energy_meV": null, "huang_rhys_factor": null, "classical_barrier_to_nonradiative_capture_eV": null, "emission_peak_if_radiative_eV": 0.82, "emission_width_at_300_K_eV": 0.09}}, "ground_state": {"method": "r²SCAN+rVV10", "program": "our DFT code", "energy_above_hull_meV_per_atom": 0, "magnetic_order": "none"}, "notes_on_the_results": {"notes": ["VASP then relaxed the perfect cell and three of the defect's structures in HSE06, on the same lattice but without dispersion forces. The perfect cell's atoms moved by up to 0.02 Å, which gained 0.19 eV, and the defect's structures were given the same moves beforehand. The valence-band top is the perfect cell's highest level, moved by r²SCAN's step from its k-point to the true top. The gap of 1.45 eV is HSE06's by our DFT code on r²SCAN's structure, less the 0.02 eV by which relaxing narrowed it at the cell's k-point.", "With r²SCAN+rVV10, VASP also relaxed the states that are stable or nearly so in a larger supercell, of 114 atoms whose images lie 13.8 Å apart, and corrected them likewise. That changed their energies by +0.27 eV at +2, +0.04 eV at +1 and −0.05 eV at 0. HSE06 wasn't run in that cell, and its energies at those charges are given the same changes. A still larger cell might move a level by up to as much again, either way.", "As the Fermi level rises through the gap, the defect's charge goes from +2 to +1, then 0. (+2/+1) lies 0.61 eV above the valence-band top and 0.85 eV below the conduction-band bottom. (+1/0) lies 0.94 eV above the valence-band top and 0.52 eV below the conduction-band bottom. No negative state was found to be stable in the gap.", "Counting from the valence-band top, the study from r²SCAN+rVV10's energies, in HSE06's gap of 1.47 eV on r²SCAN's structure, has (+2/+1) at 0.53 eV; (+1/0) at 0.85 eV.", "At a charge of +2, it has 6 S at 2.46 Å. At a charge of +1, with one unpaired electron and 75% of the atoms' spin on one Zn and six Mo, it has 6 S at 2.47 Å. At a charge of 0, it has 6 S at 2.48 Å.", "The defect's own relaxation in HSE06 gained 0.00 eV at +2, 0.00 eV at +1 and 0.00 eV at 0.", "At a charge of +2 the defect can capture an electron from the conduction-band bottom, which frees 0.85 eV. The atoms then move, by 0.9 amu^½ Å in mass-weighted distance, and give 0.03 eV to phonons, so the emission peaks at 0.82 eV. They relax too little within the cell for the phonons' energy to be told from noise, but by a classical estimate the band is 0.09 eV wide at half its height at 300 K. As it came, that energy is 34 meV, for a Huang–Rhys factor of 0.9, which is only for information. The two states' parabolas cross 5.5 eV up, which is the classical barrier to capture without light. Any error in HSE06's gap passes into these energies. With so little relaxation the barrier can't be told from noise either. In our one test, HSE06 put the emission of C in GaN 0.6 eV too low.", "No run was made at a negative charge, since the search stops where PBEsol shows no level of the defect's own for more electrons, so such a state isn't ruled out.", "The functionals r²SCAN+rVV10 and HSE06 agree that this defect can turn positive (a donor level), and that it is stable at a charge of +2, +1 and 0. A level counts here however deep it is, and needn't dope the crystal. Further charges may be stable in each. Of the levels that can be compared, (+1/0) differs most: r²SCAN+rVV10 and HSE06 put it 58% and 65% of the way up their gaps, and differ by 7% of the gap. These results aren't independent: the hybrid starts from r²SCAN+rVV10's structures and spins and tries no other charge, and r²SCAN+rVV10 takes HSE06's band edges. The defect wasn't calculated in DD-RSH-CAM.", "Across a series of dopants between the atoms in this crystal, r²SCAN+rVV10 and HSE06 mostly agree on the trend of the levels that both give as values. Among 18 dopants, 64 pairs of those levels have the same charges and lie at least 5% of the gap apart in some functional, and both put 55 of these pairs in the same order. That leaves out any level that one of them doesn't settle, on which they may agree less. On whether a dopant can turn positive, negative, both or neither anywhere in the gap, they agree for 22 of the 23 whose stable charges both give. DD-RSH-CAM has too few of those levels to be compared.", "The remaining notes are on the crystal's structure and ground state.", "At its size, the gap in r²SCAN+rVV10 is typically 20 to 40% too narrow, by our tests, and can be under half the real one."]}, "run_times": {"this_property": ["Our DFT code, r²SCAN single point, 2 runs (6 atoms): 4 s (98 k-points) and 9 s (432 k-points) on 4 vCPUs (Intel Xeon).", "Our DFT code, r²SCAN single point with band energies, 4 runs (6 atoms): from 7 s (98 k-points, bands at 8 k-points) to 11 s (98 k-points, bands at 79 k-points) on 4 vCPUs (Intel Xeon), summing to 34 s.", "Our DFT code, HSE06 single point with band energies (6 atoms, 243 k-points, bands at 4 k-points): 47 s on 16 vCPUs (Intel Xeon).", "Our DFT code, r²SCAN DFPT Γ-point phonons, permittivity and Born charges with their ground state (6 atoms, 243 k-points, further k-points of its own for the field's response): 12 s on 16 vCPUs (Intel Xeon).", "pydefect, finite-size charge corrections, 13 runs: 2 to 3 s each on 4 vCPUs (AMD EPYC), summing to 31 s.", "Its runs, timed or not, include those on the perfect crystal, and the semilocal search for the defect's structures."]}}